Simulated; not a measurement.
{"formula": "Mg3Zn7Al2", "space_group": "R-3m", "property": "plasma frequency and Fermi velocity", "method": {"name": "r²SCAN", "program": "The DFT code and BoltzTraP2 26.3.1", "known_error": "In our tests on 28 metals, its plasma frequencies missed the measured ones by 13% in the median and were mostly too high, most of all in the magnets Fe and FeSn, at 1.7 and 2.6 times the measured."}, "notes": ["BoltzTraP2 interpolated the bands from 826 irreducible k-points. The sums over the Fermi surface are at 300 K, without spin–orbit coupling. The plasma frequency is Drude's, unscreened. All electrons are taken to have one mean free path λ, which isn't calculated. Correlations that make electrons heavier are left out."], "structure": {"cell": {"a": 5.193, "c": 25.239}, "sites": [["Mg", "3a", 0, 0, 0], ["Mg", "6c", 0, 0, 0.1425], ["Zn", "3b", 0, 0, 0.5], ["Zn", "18h", 0.1642, 0.8358, 0.2476], ["Al", "6c", 0, 0, 0.3335]], "relaxed_in": "r²SCAN", "starting_structure": "a calculated one from the Alexandria database"}, "values": {"plasma_frequency_eV": 5.88, "rms_fermi_velocity_1e5_m_per_s": 9.47, "resistivity_times_mean_free_path_1e-16_ohm_m2": 14.4, "lowest_plasma_frequency_eV": 5.57, "highest_plasma_frequency_eV": 6.03, "resistivity_times_mean_free_path_along_best_axis_1e-16_ohm_m2": 14.1, "resistivity_times_mean_free_path_along_worst_axis_1e-16_ohm_m2": 15.1}, "ground_state": {"method": "r²SCAN", "program": "dft", "energy_above_hull_meV_per_atom": 62, "magnetic_order": "none"}, "notes_on_the_results": {"notes": ["The plasma frequency is 6.03 eV in the ab plane and 5.57 along c, with a root mean square of 5.88. On their own k-mesh, these sums have 0.24 states per eV and atom at the Fermi level.", "The resistivity times λ is 14.1 × 10⁻¹⁶ Ω m² in the ab plane and 15.1 along c, with a harmonic mean of 14.4."]}, "run_times": {"this_property": ["r²SCAN single point with band energies (12 atoms, 256 k-points, bands at 48 k-points): 18 s on 4 vCPUs (AMD EPYC).", "r²SCAN single point with band energies, 6 runs (12 atoms, 256 k-points): from 8 s (bands at 290 k-points) to 22 s (bands at 826 k-points) on 16 vCPUs (AMD EPYC), summing to 79 s.", "BoltzTraP2, band interpolation and Boltzmann transport, 4 runs (12 atoms, 5 bands): from 12 s (48 irreducible k-points) to 23 s (826 irreducible k-points) on 4 vCPUs (AMD EPYC), summing to 73 s.", "Together these used 27 vCPU-minutes."]}}